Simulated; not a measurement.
{"material": "amorphous SiO₂/largely crystalline HfO₂ with an oxide layer of 50% Hg and 50% Yb", "family": "dipole layers between amorphous silica and largely crystalline hafnia", "design": {"dopant": "Yb", "codopant": "Hg", "share": 50}, "added_cations_1e14_per_cm2": {"Hg": 3.63, "Yb": 3.63}, "method": "Learned potentials made this structure. NEP89 quenched the two films, and PET-MAD relaxed them, and then, with every mass set to 25 u, melted the middle of the stack at 5000 K, held it at 3200 K for 4.5 ps, cooled it to 1400 K in 9 ps and then to 100 K, and relaxed it. r²SCAN in VASP at 420 eV (PAW, Γ point, dipole correction) then relaxed it for up to 12 steps, towards 0.12 eV/Å. Atoms tagged 0 stayed where the potentials put them, and those tagged 2 moved as one body. A threshold shift is the vacuum step of a blank, which is the same stack with a layer of HfO₂, less this stack's. The learned potential is poor for open 4f shells, so it melted Lu in place of Yb, and only the DFT relaxation tells the two apart. There Yb is trivalent, with its 4f electrons held in the core, so their levels are left out of the gap. Our DFT code has no PAW file of Eu, Gd or Yb with 4f in the core, so VASP calculated these cells. The undoped ones are our DFT code's.", "check_against_measurements": "This method missed its check: for six elements, differences between mean shifts were 0.32 V off, where 0.25 was allowed and predicting no change gives 0.44. That supports a large change's direction, and not its size. The other quantities are unchecked. No measured shift was compared for Hg. No measured shift was compared for Yb.", "limits": "There is no silicon channel, gate metal or fixed charge, and the layer was put at the interface by hand. The potentials have no explicit long-range electrostatics. PET-MAD's energies favour large dipoles more than r²SCAN's do, so it probably exaggerates differences between layers. The slab's free faces can set its gap. The melt's height is fixed by an assumed volume for each oxide, which the added thickness mostly repeats.", "note": "This is one small glass. Its step scatters from glass to glass by 0.6 to 1.2 V, depending on the layer, so only the mean of many is a prediction. A state's shares are of its weight inside VASP's PAW spheres, and another division would give other shares.", "zero_of_the_shifts": "The blank only adds HfO₂ to HfO₂, which should shift nothing, yet its vacuum step lies 0.26 ± 0.05 V from that of the stack with no layer, for an unknown cause. So the zero of these shifts is unsure by about that much, and those from the blank were mostly more negative than the measured ones.", "left_out_of_the_mean_because": "the gap was under 0.2 eV", "r2SCAN": {"vacuum_step_hafnia_less_silica_eV": -0.588, "slab_gap_eV": 0.03, "highest_filled_state_shares": {"O": 0.93, "Si": 0.0, "Hf": 0.02, "Hg": 0.01, "Yb": 0.04}, "lowest_empty_state_shares": {"O": 0.93, "Si": 0.0, "Hf": 0.05, "Hg": 0.0, "Yb": 0.01}, "threshold_shift_V": -0.932, "largest_force_left_eV_per_angstrom": 0.781, "dopants": {"Hg": {"effective_coordination_number": 2.28, "oxygen_bond_angstrom": 2.225, "share_of_its_oxygens_on_Si": 0.5, "share_of_its_oxygens_on_Hf": 0.6}, "Yb": {"effective_coordination_number": 5.42, "oxygen_bond_angstrom": 2.243, "share_of_its_oxygens_on_Si": 0.05, "share_of_its_oxygens_on_Hf": 0.9}}, "Si_O_Si_bridges": 42, "oxygens_on_one_Si": 12, "O_O_bonds": 0}, "structure_from_the_learned_potentials": {"cell_angstrom": [10.5, 10.5, 29.0], "elements": "O Si O Si O O O Si O O Si Si O O Si Si O Si O Si O O O O O O Si O O Si Si O Si O O O O O O O O O Si O Si Si Si Si O O O O O O O O Si Si O O O O Si Si O O Si O O O O Si O O Hf O Hf O O O O O O O Hf Hf O Hf O O O O O O O O O O O Hf O Hf O O O Hf Hf O Hf O Hf O O O O Hf O O O O O Hf Hf Hf O Hf O Hf O O O O O Hf Hf O Hf Hf Hf O Hf O Hf O O O O O Hg O O Yb Yb O O O Yb Hg O Hg Yb Hg", "tags": "100110101110011100010110001110011100100000011001011110001000101100111110121121111111111222122111222222212111222122212121222111112221211222211122111111111111111111", "positions_angstrom": [[5.764, 9.644, 16.771], [8.084, 5.656, 6.582], [2.458, 1.23, 7.778], [1.761, 1.044, 16.302], [3.929, 6.283, 9.996], [4.621, 7.228, 5.487], [2.645, 2.963, 9.778], [8.967, 0.831, 7.166], [3.152, 6.979, 12.706], [6.011, 7.727, 10.262], [3.092, 3.257, 11.307], [7.81, 8.662, 6.783], [7.625, 8.585, 8.416], [8.306, 6.574, 10.553], [2.874, 6.293, 11.296], [6.534, 9.087, 9.512], [8.011, 5.58, 8.21], [2.859, 3.557, 5.749], [8.404, 7.239, 6.255], [6.715, 6.386, 10.885], [5.014, 1.647, 7.225], [8.639, 0.204, 12.804], [10.165, 2.509, 11.958], [6.356, 9.006, 6.151], [0.539, 3.223, 7.946], [4.599, 8.04, 7.95], [6.146, 3.405, 10.77], [9.39, 4.28, 10.136], [6.258, 4.943, 10.257], [5.016, 5.669, 5.901], [3.93, 6.607, 8.376], [7.123, 9.983, 10.731], [1.217, 7.395, 9.184], [2.569, 4.737, 11.629], [9.648, 1.973, 6.218], [4.716, 5.544, 7.479], [0.954, 0.748, 10.515], [10.43, 6.488, 8.934], [6.643, 5.344, 5.817], [5.637, 10.237, 8.74], [2.336, 6.854, 8.134], [2.965, 3.714, 7.36], [6.07, 1.26, 8.372], [7.524, 3.116, 11.668], [8.37, 9.588, 11.692], [10.417, 3.417, 6.428], [4.815, 8.59, 6.421], [0.891, 1.397, 12.039], [9.85, 0.458, 8.461], [9.613, 9.409, 10.681], [3.293, 1.068, 19.319], [2.323, 2.189, 12.223], [1.587, 7.08, 10.715], [3.967, 4.629, 5.154], [7.546, 1.38, 7.724], [0.984, 8.976, 9.026], [2.2, 2.168, 18.926], [3.644, 0.997, 6.636], [3.87, 9.921, 6.206], [9.304, 4.615, 6.197], [4.724, 3.198, 11.558], [1.226, 3.705, 5.445], [9.096, 5.714, 9.426], [9.134, 3.706, 11.657], [8.76, 9.914, 6.378], [3.258, 1.998, 5.389], [0.106, 10.179, 9.663], [5.574, 5.075, 16.438], [6.058, 2.337, 9.567], [9.251, 4.895, 12.731], [8.537, 9.357, 15.765], [2.073, 2.758, 8.313], [3.556, 8.904, 18.198], [3.316, 9.353, 22.024], [8.815, 6.7, 13.495], [9.226, 1.338, 14.974], [1.564, 8.239, 22.31], [7.79, 6.452, 15.097], [1.446, 8.257, 19.916], [1.346, 2.843, 20.135], [8.649, 2.868, 20.199], [6.895, 7.255, 17.88], [5.537, 2.169, 17.705], [8.086, 8.293, 12.576], [4.856, 4.19, 18.338], [9.883, 9.969, 14.515], [0.078, 3.752, 17.838], [10.315, 0.326, 23.413], [8.564, 4.424, 23.839], [5.062, 4.423, 23.846], [4.975, 5.521, 19.815], [8.566, 1.618, 23.788], [1.567, 9.678, 23.836], [6.414, 0.14, 19.246], [9.69, 6.251, 17.62], [10.422, 7.826, 14.037], [10.314, 9.354, 22.023], [8.563, 9.676, 23.838], [5.064, 6.866, 23.789], [3.316, 5.573, 23.415], [10.312, 1.576, 21.828], [3.316, 0.323, 23.415], [1.561, 6.867, 23.781], [8.338, 8.076, 20.17], [1.56, 1.619, 23.785], [10.176, 4.136, 19.747], [10.048, 7.229, 19.494], [5.237, 7.962, 20.197], [6.815, 0.324, 23.415], [3.317, 4.104, 22.024], [8.563, 2.988, 22.313], [1.067, 5.674, 19.476], [6.81, 4.104, 22.025], [3.316, 1.577, 21.833], [5.065, 9.674, 23.842], [7.92, 5.614, 16.917], [6.809, 6.827, 21.833], [8.375, 3.85, 16.036], [6.812, 9.355, 22.023], [8.39, 1.334, 17.826], [10.314, 6.826, 21.828], [8.563, 8.239, 22.312], [6.813, 5.572, 23.417], [9.574, 2.405, 16.592], [6.979, 4.574, 18.521], [1.501, 5.341, 17.333], [0.776, 0.28, 13.154], [4.705, 0.238, 18.223], [1.567, 4.425, 23.838], [3.316, 6.827, 21.831], [5.068, 1.617, 23.791], [9.985, 8.97, 18.312], [8.566, 6.865, 23.782], [1.424, 9.158, 17.969], [6.802, 6.452, 19.82], [10.316, 4.102, 22.023], [5.064, 8.236, 22.314], [1.566, 2.988, 22.311], [10.315, 5.573, 23.412], [1.036, 10.084, 15.961], [6.956, 2.068, 19.397], [5.299, 2.965, 20.089], [5.064, 2.986, 22.315], [6.813, 1.578, 21.831], [1.262, 1.104, 17.949], [3.355, 0.769, 16.402], [1.549, 7.495, 16.959], [1.028, 2.291, 15.7], [5.272, 0.71, 15.257], [1.576, 5.35, 15.408], [2.823, 3.431, 18.069], [4.866, 7.586, 16.985], [7.934, 9.588, 17.748], [3.487, 5.924, 17.804], [4.006, 7.832, 15.113], [8.814, 5.6, 20.031], [3.37, 7.038, 19.709], [6.042, 3.344, 15.376], [6.623, 6.183, 12.494], [7.296, 1.564, 13.798], [1.928, 7.194, 14.636], [5.303, 7.051, 13.78]]}, "structure_after_r2SCAN": {"cell_angstrom": [10.5, 10.5, 29.0], "elements": "O Si O Si O O O Si O O Si Si O O Si Si O Si O Si O O O O O O Si O O Si Si O Si O O O O O O O O O Si O Si Si Si Si O O O O O O O O Si Si O O O O Si Si O O Si O O O O Si O O Hf O Hf O O O O O O O Hf Hf O Hf O O O O O O O O O O O Hf O Hf O O O Hf Hf O Hf O Hf O O O O Hf O O O O O Hf Hf Hf O Hf O Hf O O O O O Hf Hf O Hf Hf Hf O Hf O Hf O O O O O Hg O O Yb Yb O O O Yb Hg O Hg Yb Hg", "tags": "100110101110011100010110001110011100100000011001011110001000101100111110121121111111111222122111222222212111222122212121222111112221211222211122111111111111111111", "positions_angstrom": [[5.872, 9.908, 16.937], [8.084, 5.656, 6.582], [2.458, 1.23, 7.778], [1.897, 1.304, 16.386], [3.946, 6.33, 10.008], [4.621, 7.228, 5.487], [2.648, 2.999, 9.778], [8.967, 0.831, 7.166], [3.182, 7.068, 12.72], [6.04, 7.776, 10.307], [3.121, 3.306, 11.298], [7.81, 8.662, 6.783], [7.625, 8.585, 8.416], [8.334, 6.606, 10.555], [2.896, 6.354, 11.311], [6.563, 9.121, 9.53], [8.011, 5.58, 8.21], [2.859, 3.557, 5.749], [8.404, 7.239, 6.255], [6.75, 6.435, 10.914], [5.014, 1.647, 7.225], [8.624, 0.245, 12.917], [10.165, 2.545, 11.956], [6.356, 9.006, 6.151], [0.539, 3.223, 7.946], [4.599, 8.04, 7.95], [6.16, 3.44, 10.75], [9.414, 4.307, 10.118], [6.28, 4.992, 10.286], [5.016, 5.669, 5.901], [3.93, 6.607, 8.376], [7.169, 10.041, 10.736], [1.22, 7.392, 9.183], [2.623, 4.79, 11.641], [9.648, 1.973, 6.218], [4.716, 5.544, 7.479], [0.986, 0.771, 10.516], [10.43, 6.488, 8.934], [6.643, 5.344, 5.817], [5.637, 10.237, 8.74], [2.336, 6.854, 8.134], [2.965, 3.714, 7.36], [6.07, 1.26, 8.372], [7.563, 3.18, 11.656], [8.396, 9.666, 11.736], [10.417, 3.417, 6.428], [4.815, 8.59, 6.421], [0.914, 1.456, 12.018], [9.85, 0.458, 8.461], [9.649, 9.489, 10.742], [3.43, 1.412, 19.459], [2.333, 2.245, 12.217], [1.592, 7.107, 10.725], [3.967, 4.629, 5.154], [7.546, 1.38, 7.724], [0.984, 8.976, 9.026], [2.304, 2.477, 19.032], [3.644, 0.997, 6.636], [3.87, 9.921, 6.206], [9.304, 4.615, 6.197], [4.749, 3.219, 11.549], [1.226, 3.705, 5.445], [9.093, 5.74, 9.412], [9.176, 3.781, 11.642], [8.76, 9.914, 6.378], [3.258, 1.998, 5.389], [0.123, 10.198, 9.66], [5.748, 5.388, 16.588], [6.088, 2.356, 9.562], [9.312, 4.966, 12.732], [8.621, 9.676, 15.975], [2.073, 2.758, 8.313], [3.641, 9.199, 18.308], [3.412, 9.679, 22.131], [8.903, 6.802, 13.504], [9.319, 1.484, 15.121], [1.66, 8.564, 22.416], [7.988, 6.636, 15.168], [1.533, 8.571, 20.011], [1.444, 3.143, 20.244], [8.742, 3.22, 20.321], [7.034, 7.536, 17.994], [5.649, 2.494, 17.88], [8.131, 8.334, 12.578], [4.967, 4.521, 18.448], [9.955, 10.175, 14.613], [0.203, 3.98, 17.967], [10.411, 0.651, 23.519], [8.659, 4.749, 23.945], [5.158, 4.748, 23.952], [5.129, 5.844, 19.983], [8.662, 1.943, 23.894], [1.663, 10.003, 23.943], [6.473, 0.47, 19.364], [9.819, 6.474, 17.761], [10.432, 8.026, 14.151], [10.41, 9.679, 22.13], [8.659, 10.001, 23.945], [5.16, 7.192, 23.895], [3.412, 5.899, 23.521], [10.407, 1.902, 21.934], [3.412, 0.648, 23.522], [1.657, 7.193, 23.888], [8.437, 8.392, 20.232], [1.656, 1.944, 23.891], [10.29, 4.445, 19.862], [10.181, 7.543, 19.616], [5.323, 8.206, 20.268], [6.911, 0.649, 23.521], [3.413, 4.429, 22.13], [8.659, 3.313, 22.419], [1.186, 5.979, 19.564], [6.906, 4.43, 22.132], [3.412, 1.902, 21.939], [5.161, 10.0, 23.948], [8.036, 5.885, 17.03], [6.905, 7.153, 21.939], [8.54, 4.084, 16.248], [6.908, 9.68, 22.129], [8.509, 1.632, 18.022], [10.41, 7.151, 21.935], [8.659, 8.564, 22.419], [6.909, 5.898, 23.523], [9.716, 2.615, 16.729], [7.097, 4.879, 18.676], [1.592, 5.615, 17.429], [0.781, 0.385, 13.195], [4.783, 0.543, 18.319], [1.663, 4.751, 23.945], [3.412, 7.152, 21.937], [5.164, 1.943, 23.897], [10.117, 9.209, 18.381], [8.662, 7.19, 23.889], [1.537, 9.436, 18.01], [6.989, 6.709, 19.932], [10.411, 4.427, 22.13], [5.16, 8.562, 22.42], [1.662, 3.313, 22.418], [10.411, 5.899, 23.518], [1.163, 10.339, 16.04], [7.077, 2.387, 19.509], [5.386, 3.382, 20.204], [5.159, 3.312, 22.422], [6.909, 1.904, 21.937], [1.407, 1.375, 18.043], [3.499, 1.061, 16.506], [1.673, 7.74, 17.058], [1.124, 2.528, 15.763], [5.547, 0.939, 15.386], [1.705, 5.589, 15.519], [2.942, 3.738, 18.184], [5.004, 7.853, 17.075], [8.034, 9.851, 18.023], [3.609, 6.2, 17.933], [4.116, 7.979, 15.195], [8.948, 5.915, 20.164], [3.396, 7.309, 19.804], [6.254, 3.635, 15.457], [6.676, 6.24, 12.536], [7.435, 1.873, 13.72], [2.008, 7.426, 14.671], [5.349, 7.133, 13.807]]}, "run_times": ["melt and quench of 2 cells with the learned potential PET-MAD, 64 runs (162 atoms): 2,066 to 5,110 s each on 4 vCPUs (AMD EPYC, Intel Xeon).", "r²SCAN relaxation in VASP, 114 runs (162 atoms): 1,235 to 19,064 s each on 16 vCPUs (AMD EPYC, Intel Xeon).", "HSE06 single point in VASP, 3 runs (162 atoms): 1,603 to 1,974 s each on 16 vCPUs (AMD EPYC)."]}